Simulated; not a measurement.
{"formula": "RbTlSnTe2", "space_group": "C2/m", "property": "relaxed structure and formation energy", "method": {"name": "r²SCAN+rVV10", "program": "our DFT code"}, "notes": ["The values with spin–orbit coupling rest on a further run, with no atom moved. All the others leave it out. In our tests on six compounds, our DFT code and VASP differed by 0.01 eV per atom on average in the coupling's effect on the formation energy.", "The hull is built from a list of measured and predicted phases of these elements, in the same method. Most of those were relaxed by a learned potential and then loosely by DFT, which in a few left the potential's cell as it was.", "Without spin–orbit coupling, which lowers free atoms of Tl, Pb, Bi and Po, the cohesive energy is too high.", "A label such as Te1 counts that element's sites, in the structure's order.", "The formation energy is relative to bcc Rb, hcp Tl, grey Sn and trigonal Te.", "Our list of phases has no other structure of this formula, so none was compared."], "caution": "Some of these results are doubtful; see the notes after them.", "structure": {"cell": {"a": 19.105, "b": 4.731, "c": 9.446, "beta": 112.62}, "sites": [["Rb", "4i", 0.0951, 0, 0.2708], ["Tl", "4i", 0.2649, 0, 0.8132], ["Sn", "4i", 0.4338, 0, 0.3186], ["Te", "4i", 0.1163, 0, 0.8987], ["Te", "4i", 0.3164, 0, 0.4287]], "relaxed_in": "r²SCAN+rVV10", "before_relaxation": {"source": "a calculated one from the Alexandria database", "space_group": "C2/m", "cell": {"a": 18.321, "b": 5.393, "c": 10.052, "beta": 120.63}, "sites": [["Rb", "4i", 0.1213, 0, 0.2914], ["Tl", "4i", 0.25, 0, 0.8102], ["Sn", "4i", 0.4455, 0, 0.2661], ["Te", "4i", 0.1177, 0, 0.9193], ["Te", "4i", 0.3596, 0, 0.4433]]}}, "values": {"formation_energy_eV_per_atom": -0.55, "energy_above_hull_meV_per_atom": 83, "cohesive_energy_eV_per_atom": 2.88, "band_gap_eV": 0.18, "gap_is_direct": false, "least_direct_gap_eV": 0.25, "density_g_per_cm3": 5.59, "volume_Å3_per_atom": 39.41, "magnetic_order": "none", "formation_energy_with_spin_orbit_eV_per_atom": -0.526, "band_gap_with_spin_orbit_eV": 0.13, "least_direct_gap_with_spin_orbit_eV": 0.19, "dimensions_of_bonding": 3, "is_polar": false, "nearest_neighbours_Å": {"Sn–Te": 2.81, "Tl–Te": 3.24, "Rb–Te": 3.58}, "neighbours": {"Rb": "5 Te at 3.58 to 3.90 Å and 2 Tl at 3.87 Å", "Tl": "5 Te (3 at 3.24 and 2 at 3.66 Å) and 2 Rb at 3.87 Å [1 more Te at 4.11 Å]", "Sn": "3 Te (1 at 2.81 and 2 at 3.04 Å) and 1 Sn at 3.39 Å [SnTe₃, with angles of 99 and 102°]", "Te1": "2 Sn at 3.04 Å, 3 Tl (1 at 3.24 and 2 at 3.66 Å) and 2 Rb at 3.69 and 3.73 Å", "Te2": "1 Sn at 2.81 Å, 2 Tl at 3.24 Å and 3 Rb (2 at 3.58 and 1 at 3.90 Å)"}, "lowest_mixture_of_other_formulas": [{"formula": "Rb3SnTe3", "space_group": "C2/c", "share_of_atoms": 0.467, "formation_energy_eV_per_atom": -1.012, "structure_is_by_analogy": true}, {"formula": "Tl4SnTe3", "space_group": "I4/mcm", "share_of_atoms": 0.4, "formation_energy_eV_per_atom": -0.332, "structure_is_from": "the Materials Project"}, {"formula": "SnTe", "space_group": "Fm-3m", "share_of_atoms": 0.1, "formation_energy_eV_per_atom": -0.283, "structure_is_from": "the Materials Project"}, {"formula": "Sn", "share_of_atoms": 0.033}], "energy_above_that_mixture_meV_per_atom": 83}, "notes_on_the_results": {"notes": ["DFT reaches this structure both by itself and after a learned potential has taken the relaxation's first steps. No distortion of lower symmetry was looked for, except any that an order of spins or orbitals brings, so the crystal may be unstable against one.", "With a gap as narrow as this crystal's, r²SCAN+rVV10 can put the wrong valley lowest, as it does in Ge.", "The crystal's relaxation moved far from the starting structure.", "Through its 5 Te, Tl shares edges with 4 Tl and 3 Sn, and corners with 2 Sn. Through its 3 Te, Sn shares edges with 3 Tl, and corners with 2 Tl and 2 Sn (Sn–Te–Sn 102°). That count leaves out Rb.", "No moments survive from a start with parallel spins.", "The band gap is indirect, from Γ to a point near k = (0.68, 0, −0.35). At their nearest, the two edges' k-points lie 0.27 Å⁻¹ apart. The least direct gap lies at Γ. Here k is in the reciprocal axes of the conventional cell.", "Spin–orbit coupling changes the gap by at most a third, and on average narrows the direct gaps by under a third of the least one, so the bands are taken not to be inverted by it.", "In r²SCAN+rVV10, a gap as narrow as this crystal's is often half the real one, or less."], "on_the_method": {"known_error": "On compounds with a large volume per atom in our tests, it missed measured formation enthalpies by 0.06 eV per atom and volumes by 1.7% on average. Its competing phases and elements may have used any of our builds. Put on one zero, their energies agreed within 0.13 meV per atom in nine of ten, but about one magnetic run in fifty ended in another state."}}, "run_times": {"relaxation_and_ground_state": ["The learned potential PET-MAD, first guess at the structure, which DFT may not use (10 atoms): 13 s on 4 vCPUs (Intel Xeon).", "Our DFT code, r²SCAN+rVV10 single point, 5 runs (10 atoms): from 8 s (36 k-points, light settings) to 25 s (36 k-points, spin-polarised, light settings) on 4 vCPUs (Intel Xeon), summing to 91 s.", "Our DFT code, r²SCAN+rVV10 relaxation, 5 runs (10 atoms): from 7 s (48 k-points, 2 steps) to 64 s (48 k-points, 23 steps) on 16 vCPUs, summing to 2.0 min.", "Our DFT code, r²SCAN+rVV10 single point with band energies, 2 runs (10 atoms, 64 k-points): 13 s (bands at 22 k-points) and 22 s (bands at 146 k-points) on 16 vCPUs (Intel Xeon).", "Our DFT code, r²SCAN+rVV10+SOC single point with band energies, 2 runs (10 atoms, 36 k-points): 18 s (bands at 12 k-points) and 19 s (with a search for the band edges over many further k-points) on 16 vCPUs (Intel Xeon).", "Together these used 58 vCPU-minutes."]}}